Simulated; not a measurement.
{"series": "Core levels after adsorption of the compounds MF5 on hydroxylated α-Al₂O₃(0001), with 15.3 bridging OH per nm²", "what_changes": "the central atom M", "about": "These values are gathered from the members' own records, and the series may have further members that aren't given here. A pair of members is compared in the methods that have both. The methods disagree on it if two put it in opposite orders, each by more than any stated margin, and it's otherwise too close to tell if one is within that margin. Signs are counted likewise. A percentage is null where the mean size is within the margin. Agreement between methods doesn't show that they're right.", "quantities": [{"quantity": "shift of the named atom's line from the free molecule's, in eV", "methods_and_checks": ["Plane-wave PAW DFT in VASP 6.6.1, as the difference of total energies with and without a core hole, corrected on a surface for the hole's periodic images. Each functional takes the same structure, which r²SCAN+rVV10 in our DFT code relaxed, mostly from a learned potential's proposal. Each element's binding energies are tied to one measured line, so the functionals' agreement on their size shows little, and it's their changes between members that test them. The runs have a frozen core, and on our test molecules r²SCAN's 2p shifts of Al, Si, P and S were on average 6 to 7% larger than all-electron PySCF's, by up to 0.6 eV, and some metals' were off by as large a share or more. A small shift whose initial- and final-state parts nearly cancel can be off by a larger one. A member with unlike atoms of an element gives the sort that its note names. Unless the quantity names an element, that atom can be of another element from one member to the next, as the one that binds comes first. Outside metals each face has its own zero, its vacuum level, so a change of binding energy between faces includes that of their potentials, and spectra wouldn't show it as it stands. Members can differ in their site and coverage, and their own records have the known errors."], "members": [{"member": "PF5", "note": "2p3/2 of P in PF5, bonded to 5 F, and to O of the surface; counted from free PF5's P bonded to 5 F; its sort is unchecked against measurements", "r²SCAN": -3.75, "HSE06": -3.8, "PBEsol": -3.72}, {"member": "TaF5", "note": "4f7/2 of Ta in TaF5, bonded to 5 F, and to O of the surface; counted from free TaF5's Ta bonded to 5 F; its own record has a doubt; its sort is unchecked against measurements. Its energy was slow to settle, probably as electrons drifted into a level that the hole pulls down, so every functional's value may include some or all of that transfer. Its values, but for PBEsol's, are from a second start, which stops sooner, with less transfer of electrons, and where a transfer is real the first may be the better.", "r²SCAN": -3.23, "HSE06": -3.16, "PBEsol": -3.34}], "agreement": {"margin": 0.1, "all methods": {"on_each_member's_sign": {"agree": 2, "disagree": 0}, "on_each_pair's_order": {"agree": 1, "disagree": 0}}, "HSE06 against r²SCAN": {"on_each_member's_sign": {"agree": 2, "disagree": 0}, "on_each_pair's_order": {"agree": 1, "disagree": 0}, "mean_difference": 0.01, "mean_absolute_difference_as_percent_of_the_mean_size": 1.7, "mean_absolute_difference_in_changes_between_members_as_percent_of_their_mean_size": 23.1}, "PBEsol against r²SCAN": {"on_each_member's_sign": {"agree": 2, "disagree": 0}, "on_each_pair's_order": {"agree": 1, "disagree": 0}, "mean_difference": -0.04, "mean_absolute_difference_as_percent_of_the_mean_size": 2.0, "mean_absolute_difference_in_changes_between_members_as_percent_of_their_mean_size": 26.9}}}, {"quantity": "F 1s binding energy from the clean face's vacuum level, in eV", "methods_and_checks": ["Plane-wave PAW DFT in VASP 6.6.1, as the difference of total energies with and without a core hole, corrected on a surface for the hole's periodic images. Each functional takes the same structure, which r²SCAN+rVV10 in our DFT code relaxed, mostly from a learned potential's proposal. Each element's binding energies are tied to one measured line, so the functionals' agreement on their size shows little, and it's their changes between members that test them. The runs have a frozen core, and on our test molecules r²SCAN's 2p shifts of Al, Si, P and S were on average 6 to 7% larger than all-electron PySCF's, by up to 0.6 eV, and some metals' were off by as large a share or more. A small shift whose initial- and final-state parts nearly cancel can be off by a larger one. A member with unlike atoms of an element gives the sort that its note names. Unless the quantity names an element, that atom can be of another element from one member to the next, as the one that binds comes first. Outside metals each face has its own zero, its vacuum level, so a change of binding energy between faces includes that of their potentials, and spectra wouldn't show it as it stands. Members can differ in their site and coverage, and their own records have the known errors."], "members": [{"member": "PF5", "note": "1s of F in PF5, bonded to P; the mean of 1 at 690.89 and 4 at 690.89 in r²SCAN; its sort is unchecked against measurements", "r²SCAN": 690.89, "HSE06": 690.8, "PBEsol": 690.84}, {"member": "NbF5", "note": "1s of F in NbF5, bonded to Nb; its own record has a doubt; its sort is unchecked against measurements. Its energy was slow to settle, probably as electrons drifted into a level that the hole pulls down, so every functional's value may include some or all of that transfer.", "r²SCAN": 690.07, "HSE06": 690.09, "PBEsol": 690.03}, {"member": "TaF5", "note": "1s of F in TaF5, bonded to Ta; its sort is unchecked against measurements", "r²SCAN": 690.22, "HSE06": 690.19, "PBEsol": 690.17}], "agreement": {"margin": 0.1, "all methods": {"on_each_member's_sign": {"agree": 3, "disagree": 0}, "on_each_pair's_order": {"agree": 2, "disagree": 0, "too_close_to_tell": 1}}, "HSE06 against r²SCAN": {"on_each_member's_sign": {"agree": 3, "disagree": 0}, "on_each_pair's_order": {"agree": 2, "disagree": 0, "too_close_to_tell": 1}, "mean_difference": -0.0333, "mean_absolute_difference_as_percent_of_the_mean_size": 0.0, "mean_absolute_difference_in_changes_between_members_as_percent_of_their_mean_size": 13.4}, "PBEsol against r²SCAN": {"on_each_member's_sign": {"agree": 3, "disagree": 0}, "on_each_pair's_order": {"agree": 3, "disagree": 0}, "mean_difference": -0.0467, "mean_absolute_difference_as_percent_of_the_mean_size": 0.0, "mean_absolute_difference_in_changes_between_members_as_percent_of_their_mean_size": 1.2}}}, {"quantity": "shift from the substrate's own line, of a surface atom that the species has changed, in eV", "methods_and_checks": ["Plane-wave PAW DFT in VASP 6.6.1, as the difference of total energies with and without a core hole, corrected on a surface for the hole's periodic images. Each functional takes the same structure, which r²SCAN+rVV10 in our DFT code relaxed, mostly from a learned potential's proposal. Each element's binding energies are tied to one measured line, so the functionals' agreement on their size shows little, and it's their changes between members that test them. The runs have a frozen core, and on our test molecules r²SCAN's 2p shifts of Al, Si, P and S were on average 6 to 7% larger than all-electron PySCF's, by up to 0.6 eV, and some metals' were off by as large a share or more. A small shift whose initial- and final-state parts nearly cancel can be off by a larger one. A member with unlike atoms of an element gives the sort that its note names. Unless the quantity names an element, that atom can be of another element from one member to the next, as the one that binds comes first. Outside metals each face has its own zero, its vacuum level, so a change of binding energy between faces includes that of their potentials, and spectra wouldn't show it as it stands. Members can differ in their site and coverage, and their own records have the known errors."], "members": [{"member": "PF5", "note": "1s of surface O bonded to H and Al, and to P of the species; its sort is unchecked against measurements", "r²SCAN": 2.75, "HSE06": 2.79, "PBEsol": 2.57}, {"member": "NbF5", "note": "1s of surface O bonded to H and Al, and to Nb of the species; its sort is unchecked against measurements", "r²SCAN": 2.13, "HSE06": 2.21, "PBEsol": 1.98}, {"member": "TaF5", "note": "1s of surface O bonded to H and Al, and to Ta of the species; its sort is unchecked against measurements", "r²SCAN": 2.24, "HSE06": 2.32, "PBEsol": 2.08}], "agreement": {"margin": 0.1, "all methods": {"on_each_member's_sign": {"agree": 3, "disagree": 0}, "on_each_pair's_order": {"agree": 2, "disagree": 0, "too_close_to_tell": 1}}, "HSE06 against r²SCAN": {"on_each_member's_sign": {"agree": 3, "disagree": 0}, "on_each_pair's_order": {"agree": 3, "disagree": 0}, "mean_difference": 0.0667, "mean_absolute_difference_as_percent_of_the_mean_size": 2.8, "mean_absolute_difference_in_changes_between_members_as_percent_of_their_mean_size": 6.5}, "PBEsol against r²SCAN": {"on_each_member's_sign": {"agree": 3, "disagree": 0}, "on_each_pair's_order": {"agree": 2, "disagree": 0, "too_close_to_tell": 1}, "mean_difference": -0.163, "mean_absolute_difference_as_percent_of_the_mean_size": 6.9, "mean_absolute_difference_in_changes_between_members_as_percent_of_their_mean_size": 4.8}}}]}